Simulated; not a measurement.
{"what": "The passage of one K atom through monolayer 1H-MoS₂ with two S vacancies, one in each face and as close as they can be.", "series": ["Metals through monolayer 1H-MoS₂ with two S vacancies, one in each face and as close as they can be (the metal changes)", "K through openings in monolayer 1H-MoS₂ (the opening changes)", "K through sheets with two chalcogen vacancies, one in each face and as close as they can be (the sheet changes)"], "method": "Plane-wave PAW DFT in our DFT code, with a smooth cutoff about 450 eV, Gaussian smearing of 0.01 eV, a dipole correction and a search for lower electronic states at each minimum and top. Structures, and every value that names no other method, are from r²SCAN+rVV10 on Γ alone, at its own lattice constant. The values of HSE06+rVV10, rev-vdW-DF2, RPBE are single points at those structures, and not their own minima or saddles. HSE06's rVV10 has our DFT code's own fitted damping. RPBE has no dispersion. Each value under energies includes the change that r²SCAN+rVV10 gave on a Γ-centred 3×3 k-mesh. The periodic cell is neutral, with one guest, and the sheet free-standing, with no substrate, metal film or field. Energies are static, with no zero-point or thermal terms, and with collinear spin and no spin–orbit coupling.", "search": "The learned potential PET-MAD-S 1.6 proposed the structures: it dropped the atom on up to ten spots of each face (or of one, where they're alike) and put it at 16 random places in the sheet, all within 2.4 Å of the defect's middle, and relaxed 9 ways through, of which 2 had their minima relaxed in DFT. The minima and tops given here were then relaxed in r²SCAN+rVV10, with every atom free and the cell fixed, the tops by a climbing elastic band. The atom was also dropped into the widest channel in r²SCAN+rVV10 itself. The path is the lowest over all those hops, which may be joined through copies by symmetry. Hops that looked far lower than the highest weren't climbed. No path was tried on which the atom stays behind in place of one of the sheet's, so a lower route may exist.", "lab_check": "The barriers are unchecked, as we found no measured one for a metal's passage through a known opening. Against related measurements, mostly on supported sheets or bulk crystals, r²SCAN+rVV10 missed two of our marks. Taking a top under the free atom's energy plus 0.3 eV as passable, it gave 4 of 5 reported outcomes (3 of them inferred with DFT's help), but not the only one that was blocked, Au at bilayer silica. For K on graphene it gave a binding 46% (0.46 eV) stronger, and a height just over 7% lower, than those on graphite, against marks of 25% and 7%. It met our marks on 6 bond lengths in graphene's holes (1.2% off on average; 4 are EXAFS fits of N-doped carbon powders) and on adatoms' sites and magnetism (5 of 6 right, but not Co's site).", "known_errors": "The search can miss a lower path or minimum. A second one, with other random starts and twice the effort, moved 5 of 58 random cases' barriers by over 0.1 eV: one down by 0.4 eV (53%), and four up by 8 to 14%. Another learned potential led DFT to a barrier over 0.1 eV lower in 2 of 27 (by 4 to 5%), and to such a deeper minimum in 1 of 28 (by 7% of its binding). Cells about twice as large moved 10 barriers by 0.05 eV on average (1.5% of their mean, but 45% of the smallest), and their binding energies by up to 7%, though the cases that depend most on the k-mesh weren't among them. In 4 cases VASP, on the same structures, differed by up to 0.02 eV in the barrier (at most 8%) and up to 0.13 eV in the binding energy (29% of that one).", "definitions": "A minimum counts if the guest has pulled none of the sheet's atoms from its place and lies within 3.2 Å of the defect's axis, or else only where no other was found. A landing is the lowest such one that an atom dropped from that side relaxed into, which can lie within the sheet, or at which the proposed paths stopped at over 2.1 Å from the middle on that side, if the way from there has the same top. A barrier is the path's top over that landing, so it leaves out the energy to get away again afterwards. The binding energy is the free atom's and the empty sheet's, less that of the deepest minimum that counts, which needn't lie on the path. A height is over the sheet's middle plane, as that lies about the atom. The solid metal is bcc K.", "empty_sheet": {"cell": "Mo27S52", "unstrained_lattice_constant_A": 3.172, "faces_are_alike": true, "widest_straight_channel_radius_to_the_nuclei_A": 1.73, "cell_moment_muB": {"r²SCAN+rVV10": 0.0, "HSE06+rVV10": 0.0, "rev-vdW-DF2": 0.0, "RPBE": 0.0}, "highest_filled_and_lowest_empty_level_from_the_upper_vacuum_eV": {"r²SCAN+rVV10": [-6.07, -4.88], "HSE06+rVV10": [-6.38, -4.7]}, "about": "This is the lowest form that was found from starts near the plain cut. One whose atoms have hopped to other sites could be lower.", "largest_move_as_the_opening_relaxed_A": 0.18}, "free_atom_moment_muB": {"r²SCAN+rVV10": 1.0, "HSE06+rVV10": 1.0, "rev-vdW-DF2": 1.0, "RPBE": 1.0}, "energies": {"barrier_from_above_eV": {"r²SCAN+rVV10": 7.79, "HSE06+rVV10": 7.24, "rev-vdW-DF2": 7.59, "RPBE": 8.18}, "binding_energy_eV": {"r²SCAN+rVV10": 2.97, "HSE06+rVV10": 3.03, "rev-vdW-DF2": 2.6, "RPBE": 2.23}, "top_over_the_free_atom_eV": {"r²SCAN+rVV10": 4.82, "HSE06+rVV10": 4.21, "rev-vdW-DF2": 4.99, "RPBE": 5.96}, "deepest_minimum_over_the_solid_metal_eV": {"r²SCAN+rVV10": -2.05}, "top_over_the_solid_metal_eV": {"r²SCAN+rVV10": 5.74}, "deepest_minimum_over_an_adatom_on_the_perfect_sheet_eV": {"r²SCAN+rVV10": -1.03, "HSE06+rVV10": -1.11, "rev-vdW-DF2": -0.98, "RPBE": -1.01}, "top_over_an_adatom_on_the_perfect_sheet_eV": {"r²SCAN+rVV10": 6.76, "HSE06+rVV10": 6.12, "rev-vdW-DF2": 6.6, "RPBE": 7.18}}, "agreement": {"barrier_from_above": "The 4 functionals span 0.94 eV (12% of r²SCAN+rVV10's value), and agree on the sign.", "binding_energy": "The 4 functionals span 0.80 eV (27% of r²SCAN+rVV10's value), and agree on the sign.", "top_over_the_free_atom": "The 4 functionals span 1.75 eV (36% of r²SCAN+rVV10's value), and agree on the sign."}, "rates": {"about": "log₁₀ of the passages a second of an atom at the upper landing, by Arrhenius's law with an assumed, and not calculated, attempt frequency of 10¹³ per second. It leaves out getting away on the far side, and the atom's leaving by easier ways.", "at_100_C": {"r²SCAN+rVV10": -92.2, "HSE06+rVV10": -84.8, "rev-vdW-DF2": -89.5, "RPBE": -97.5, "spread_in_decades": 12.7}, "at_400_C": {"r²SCAN+rVV10": -45.3, "HSE06+rVV10": -41.2, "rev-vdW-DF2": -43.8, "RPBE": -48.2, "spread_in_decades": 7.0}}, "landing_from_above": {"height_A": 3.32, "nearest_neighbours_A": {"S": [3.48, 3.48, 3.54, 3.54, 3.55, 3.55], "Mo": [3.72, 3.73, 3.73]}, "guest_hirshfeld_moment_muB": 0.01, "guest_bader_charge_e": 0.89, "largest_move_of_a_sheet_atom_A": 0.09, "cell_moment_muB": {"r²SCAN+rVV10": 1.0, "HSE06+rVV10": 1.0, "rev-vdW-DF2": 1.0, "RPBE": 1.0}, "highest_filled_and_lowest_empty_level_from_the_upper_vacuum_eV": {"r²SCAN+rVV10": [-4.56, -3.95], "HSE06+rVV10": [-4.97, -3.77]}}, "top_of_the_path": {"height_A": -0.0, "nearest_neighbours_A": {"Mo": [2.49, 2.6, 2.63, 3.38, 3.38], "S": [3.1, 3.1, 3.14, 3.14]}, "guest_hirshfeld_moment_muB": 0.02, "guest_bader_charge_e": 0.57, "sheet_bonds_made": ["Mo–S from 4.14 to 2.50 Å", "Mo–S from 4.14 to 2.50 Å"], "largest_move_of_a_sheet_atom_A": 1.71, "cell_moment_muB": {"r²SCAN+rVV10": 1.0, "HSE06+rVV10": 1.0, "rev-vdW-DF2": 1.0, "RPBE": 1.0}, "highest_filled_and_lowest_empty_level_from_the_upper_vacuum_eV": {"r²SCAN+rVV10": [-5.42, -5.03], "HSE06+rVV10": [-5.71, -5.07]}, "energy_of_bending_the_sheet_alone_eV": 4.91}, "path": {"about": "From above to below, in r²SCAN+rVV10, without the finer mesh. Energies count from the landing from above, and the images' include the smearing's entropy.", "steps": [{"minimum_eV": 0.0, "height_A": 3.32, "nearest_neighbours_A": {"S": [3.48, 3.48, 3.54, 3.54, 3.55, 3.55], "Mo": [3.72, 3.73, 3.73]}}, {"hop": "climbed", "top_eV": 7.74, "images_height_A": [3.32, 3.16, 2.61, 1.35, -0.0, -1.33, -2.6, -3.16, -3.32], "images_eV": [0.0, 1.6, 3.75, 6.37, 7.74, 6.41, 3.77, 1.59, 0.0], "images_cell_moment_muB": [1.0, 1.0, 1.0, 1.0, 1.0, 1.0, 1.0, 1.0, 1.0]}, {"minimum_eV": 0.0, "height_A": -3.32, "nearest_neighbours_A": {"S": [3.48, 3.48, 3.54, 3.54, 3.55, 3.55], "Mo": [3.72, 3.73, 3.73]}}], "crosses_this_far_from_the_axis_A": 0.9}, "structures": {"about": "Cartesian positions in Å, from r²SCAN+rVV10, of the guest and of 24 of the sheet's atoms about its way.", "cell": [[14.276, 8.242, 0.0], [-14.276, 8.242, 0.0], [0.0, 0.0, 17.0]], "empty": ["Mo 3.12 -1.80 0.00", "Mo 1.43 0.82 0.00", "S 3.05 0.02 1.55", "S 3.05 0.02 -1.55", "Mo 4.71 0.92 0.00", "Mo -1.43 0.82 0.00", "Mo -3.15 3.62 0.00", "S -1.54 2.63 1.55", "S -1.54 2.63 -1.55", "Mo 0.00 3.60 0.00", "S 1.54 2.63 1.55", "S 1.54 2.63 -1.55", "Mo 3.15 3.62 0.00", "S 4.75 2.74 1.55", "S 4.75 2.74 -1.55", "Mo -3.12 -1.80 0.00", "S -1.51 -2.65 1.55", "S -1.51 -2.65 -1.55", "Mo 1.56 -4.54 0.00", "Mo 0.00 -1.65 0.00", "S 1.51 -2.65 1.55", "S 1.51 -2.65 -1.55", "S -3.05 0.02 1.55", "S -3.05 0.02 -1.55"], "landing_from_above": ["K 0.04 -0.02 3.31", "Mo 3.12 -1.80 -0.01", "Mo 1.42 0.91 -0.03", "S 3.03 0.03 1.53", "S 3.06 0.02 -1.55", "Mo 4.71 0.93 0.00", "Mo -1.39 0.80 -0.02", "Mo -3.14 3.61 0.00", "S -1.51 2.62 1.55", "S -1.52 2.64 -1.56", "Mo 0.01 3.63 -0.01", "S 1.55 2.67 1.56", "S 1.56 2.69 -1.58", "Mo 3.16 3.64 0.00", "S 4.75 2.75 1.56", "S 4.75 2.75 -1.55", "Mo -3.14 -1.83 -0.01", "S -1.54 -2.68 1.56", "S -1.55 -2.69 -1.58", "Mo 1.55 -4.54 0.00", "Mo -0.08 -1.68 -0.03", "S 1.49 -2.64 1.53", "S 1.51 -2.66 -1.55", "S -3.03 0.00 1.55", "S -3.04 0.00 -1.56"], "top_of_the_path": ["K 0.75 0.43 0.00", "Mo 3.22 -1.86 0.00", "Mo 2.91 1.67 0.00", "S 3.40 -0.09 1.58", "S 3.40 -0.09 -1.58", "Mo 5.13 0.65 0.00", "Mo -1.85 0.63 0.00", "Mo -3.12 3.57 0.00", "S -1.53 2.54 1.52", "S -1.53 2.54 -1.52", "Mo -0.02 3.72 0.00", "S 1.61 2.96 1.57", "S 1.61 2.96 -1.57", "Mo 3.12 4.10 0.00", "S 4.64 2.67 1.49", "S 4.64 2.67 -1.49", "Mo -3.33 -1.92 0.00", "S -1.78 -2.79 1.63", "S -1.78 -2.79 -1.63", "Mo 1.52 -4.48 0.00", "Mo -0.41 -1.92 0.00", "S 1.44 -2.57 1.51", "S 1.44 -2.57 -1.51", "S -3.30 -0.14 1.62", "S -3.30 -0.14 -1.62"]}, "run_times": ["relaxation with r²SCAN+rVV10 in our DFT code (3 atoms): 6 s on 8 vCPUs (AMD EPYC).", "starting structures, relaxed by the learned potential PET-MAD-S 1.6 (79 atoms): 47 s on 4 vCPUs (AMD EPYC).", "r²SCAN+rVV10 relaxations in our DFT code, with searches for lower electronic states, 19 runs (79 to 80 atoms): 88 to 317 s each on 16 vCPUs (AMD EPYC).", "a search for resting places and paths, by the learned potential PET-MAD-S 1.6 (80 atoms): 1,077 s on 8 vCPUs (AMD EPYC).", "r²SCAN+rVV10 climbing elastic band in our DFT code, with a search for lower electronic states at its top, 2 runs (80 atoms): 1,921 to 2,000 s each on 16 vCPUs (AMD EPYC).", "single points in our DFT code, with searches for lower electronic states, by r²SCAN+rVV10, rev-vdW-DF2, RPBE, 4 runs (1 to 80 atoms): 61 to 1,038 s each on 16 vCPUs (AMD EPYC).", "HSE06+rVV10 single point in our DFT code, started from r²SCAN+rVV10's, with searches for lower electronic states, 3 runs (1 to 80 atoms): 13 to 63 s each on one H200.", "single points in our DFT code, with searches for lower electronic states, by r²SCAN+rVV10 (79 atoms): 300 s on 16 vCPUs (AMD EPYC).", "HSE06+rVV10 single point in our DFT code, started from r²SCAN+rVV10's, with searches for lower electronic states (79 atoms): 34 s on one H100.", "r²SCAN+rVV10 relaxation of the solid metal in our DFT code (1 atoms): 17 s on 8 vCPUs (AMD EPYC)."]}